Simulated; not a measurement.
{"formula": "Zr3CuZn3", "space_group": "Imm2", "property": "orbital make-up of the electronic states", "method": {"name": "r²SCAN, with Löwdin's projections of the states", "program": "our DFT code", "known_error": "In our tests on 61 crystals, our DFT code and VASP agreed within 0.05 eV on a centre and 1 point on a share nine times in ten, but another choice of orbitals often changes a share by 10 to 60% of itself, and typically moves a centre by 0.1 eV, or by 0.3 for an early metal's d and 0.7 for a metal's p."}, "notes": ["Our DFT code projects the states on free atoms' orbitals, made orthogonal by Löwdin's method, and our own script averages over energy, so counts and shares are approximate.", "A shell's centre is the mean energy of the middle 80% of its filled states, over all its element's atoms, and its marks are the means around their 10% and 90% points. Its count includes its share of the bonds, so a formally empty shell has one too.", "In our tests against measurement (in arXiv:1505.05245 and arXiv:2007.11150), r²SCAN put the d states of Zn and Cd 1.6 to 3.2 eV too high.", "Energies are from the Fermi level, and states are counted down to −12 eV, or −17 for Zr 4d and Zn 3d. A shell may have gaps between its marks, so its centre is a mean and needn't be a level. Weight in a distant band can pull a mark far out, and the centre too.", "Densities of states are of both spins, and are converged to about 5%, except beside narrow peaks and in dips. Those at the Fermi level are averaged over about 0.1 eV, so beside a steep edge they take in its tail.", "The rest of the states lies in shells that aren't named, such as most elements' outer s, or in no orbital, as between the atoms. Most metals' empty p shells aren't projected on, so their neighbours' counts and shares take in part of that weight."], "caution": "The crystal's structure or ground state is in some doubt; see the notes after the results.", "values": {"filled_shells": {"Zr 4d": {"electrons_per_atom": 3.4, "centre_eV": -1.65, "lower_mark_eV": -4.8, "upper_mark_eV": -0.3}, "Cu 3d": {"electrons_per_atom": 9.7, "centre_eV": -3.31, "lower_mark_eV": -3.9, "upper_mark_eV": -2.6}, "Zn 3d": {"electrons_per_atom": 9.9, "centre_eV": -7.22, "lower_mark_eV": -7.6, "upper_mark_eV": -6.9}}, "states_at_the_fermi_level_per_eV_per_atom": 0.62, "mean_states_per_eV_per_atom_in_ranges_from_the_fermi_level": {"−1.5 to 0 eV": 0.8, "−0.3 to 0 eV": 0.79, "0 to 0.3 eV": 0.74, "0 to 1.5 eV": 0.59}, "shares_at_the_fermi_level_percent": {"Zr 4d": 69, "Cu 3d": 3, "Zn 3d": 1, "the rest": 27}, "states_at_the_fermi_level_per_eV_per_atom_of_its_element": {"Zr 4d": 1.01, "Cu 3d": 0.12, "Zn 3d": 0.018}}, "structure": {"cell": {"a": 3.244, "b": 4.208, "c": 18.181}, "sites": [["Zr", "2a", 0, 0, 0], ["Zr", "2a", 0, 0, 0.3955], ["Zr", "2b", 0, 0.5, 0.1922], ["Cu", "2b", 0, 0.5, 0.629], ["Zn", "2a", 0, 0, 0.5564], ["Zn", "2a", 0, 0, 0.836], ["Zn", "2b", 0, 0.5, 0.7616]], "relaxed_in": "r²SCAN", "starting_structure": "a calculated one from the Alexandria database"}, "ground_state": {"method": "r²SCAN", "program": "our DFT code", "energy_above_hull_meV_per_atom": 65, "magnetic_order": "ferromagnetic"}, "notes_on_the_results": {"notes": ["Within 1.5 eV of the Fermi level the density of states, per eV and atom and averaged over about 0.1 eV, is highest (1.00) at −0.40 eV. It stays above half of that from −1.73 to +0.83 eV, which reaches beyond those 1.5 eV. Within 1.5 eV of the Fermi level it is lowest (0.37) at +1.20 eV.", "The remaining notes are on the crystal's structure and ground state.", "DFT often gives a metal weak moments that the real one lacks, so this one's may not be real."]}, "run_times": {"this_property": ["Our DFT code, r²SCAN single point with density of states (7 atoms, 11×11×11 k-mesh, 21×21×21 k-mesh for the density of states, spin-polarised): 2.7 min on 16 vCPUs (AMD EPYC)."]}}